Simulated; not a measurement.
{"formula": "C18H14O3", "space_group": "P-1", "property": "relaxed structure and formation energy", "method": {"name": "r²SCAN+rVV10", "program": "dft", "known_error": "On molecular and organic crystals with hydrogen in our tests, none with a Hubbard U, it put 14 formation energies 0.1 eV per atom below their measured enthalpies, and made volumes 5% too small, on average. Its competing phases and elements may have used any of our builds. Put on one zero, their energies agreed within 0.13 meV per atom in nine of ten, but about one magnetic run in fifty ended in another state."}, "notes": ["The hull is built from a list of measured and predicted phases of these elements, in the same method. Most of those were relaxed by a learned potential and then loosely by DFT, which in a few left the potential's cell as it was.", "The formation energy leaves out zero-point energy, which matters with so much hydrogen.", "The cohesive energy is relative to free atoms, and not to free molecules.", "An organic compound can lie far above the hull and still keep, since its bonds change only over high barriers.", "The groups are judged by their atoms' distances, and leave out bonds to metals.", "A label such as C1 counts that element's sites, in the structure's order.", "The formation energy is relative to graphite, H₂ molecules and O₂ molecules.", "Our list of phases has no other structure of this formula, so none was compared."], "caution": "Some of these results are doubtful; see the notes after them.", "structure": {"cell": {"a": 7.534, "b": 7.777, "c": 11.498, "alpha": 85.59, "beta": 87.09, "gamma": 66.87}, "sites": [["C", "2i", 0.0275, 0.2362, 0.4313], ["C", "2i", 0.0368, 0.7454, 0.3589], ["C", "2i", 0.0296, 0.6621, 0.8747], ["C", "2i", 0.0344, 0.691, 0.6842], ["C", "2i", 0.0799, 0.0741, 0.8674], ["C", "2i", 0.0909, 0.6722, 0.4736], ["C", "2i", 0.1283, 0.808, 0.1509], ["C", "2i", 0.1411, 0.099, 0.6588], ["C", "2i", 0.1571, 0.6635, 0.2531], ["C", "2i", 0.1973, 0.0804, 0.4502], ["C", "2i", 0.1984, 0.5248, 0.8424], ["C", "2i", 0.2014, 0.5428, 0.7169], ["C", "2i", 0.2071, 0.0282, 0.7775], ["C", "2i", 0.2551, 0.0151, 0.563], ["C", "2i", 0.2664, 0.5012, 0.4991], ["C", "2i", 0.328, 0.4342, 0.6287], ["C", "2i", 0.3482, 0.3887, 0.9199], ["C", "2i", 0.4146, 0.9026, 0.7959], ["H", "2i", 0.0383, 0.2949, 0.0418], ["H", "2i", 0.1177, 0.5503, 0.2271], ["H", "2i", 0.1293, 0.0171, 0.9546], ["H", "2i", 0.1956, 0.737, 0.0719], ["H", "2i", 0.2057, 0.8976, 0.1675], ["H", "2i", 0.2853, 0.0094, 0.3776], ["H", "2i", 0.3085, 0.5984, 0.2749], ["H", "2i", 0.3053, 0.409, 1.0115], ["H", "2i", 0.3895, 0.8944, 0.5752], ["H", "2i", 0.3745, 0.2447, 0.9016], ["H", "2i", 0.441, 0.8687, 0.889], ["H", "2i", 0.456, 0.7715, 0.7527], ["H", "2i", 0.4852, 0.4051, 0.9053], ["H", "2i", 0.5101, 0.97, 0.7601], ["O", "2i", 0.0726, 0.2359, 0.2208], ["O", "2i", 0.367, 0.4014, 0.4248], ["O", "2i", 0.4727, 0.2925, 0.6466]], "relaxed_in": "r²SCAN+rVV10", "before_relaxation": {"source": "a measured one from the Crystallography Open Database", "space_group": "P-1", "cell": {"a": 7.922, "b": 8.012, "c": 11.757, "alpha": 83.98, "beta": 86.25, "gamma": 64.42}, "sites": [["C", "2i", 0.0254, 0.238, 0.4312], ["C", "2i", 0.0336, 0.7437, 0.3631], ["C", "2i", 0.0374, 0.6573, 0.869], ["C", "2i", 0.0385, 0.6868, 0.6828], ["C", "2i", 0.0832, 0.0744, 0.8602], ["C", "2i", 0.0885, 0.6712, 0.4755], ["C", "2i", 0.1191, 0.806, 0.1581], ["C", "2i", 0.141, 0.0992, 0.6549], ["C", "2i", 0.15, 0.6618, 0.2588], ["C", "2i", 0.1923, 0.0812, 0.4508], ["C", "2i", 0.2008, 0.5207, 0.8381], ["C", "2i", 0.201, 0.5394, 0.7152], ["C", "2i", 0.206, 0.0265, 0.7723], ["C", "2i", 0.2497, 0.0154, 0.5608], ["C", "2i", 0.2629, 0.4986, 0.502], ["C", "2i", 0.3276, 0.4338, 0.6282], ["C", "2i", 0.3494, 0.3809, 0.9145], ["C", "2i", 0.4077, 0.8965, 0.7903], ["H", "2i", 0.0015, 0.3211, 0.0554], ["H", "2i", 0.1188, 0.5653, 0.2369], ["H", "2i", 0.1254, 0.032, 0.9343], ["H", "2i", 0.1748, 0.7438, 0.0895], ["H", "2i", 0.1811, 0.8831, 0.1717], ["H", "2i", 0.2652, 0.0208, 0.3895], ["H", "2i", 0.2813, 0.6048, 0.2779], ["H", "2i", 0.3114, 0.4016, 0.9929], ["H", "2i", 0.3638, 0.9126, 0.5729], ["H", "2i", 0.3681, 0.2582, 0.9004], ["H", "2i", 0.4286, 0.8614, 0.8706], ["H", "2i", 0.439, 0.7876, 0.7507], ["H", "2i", 0.4642, 0.3932, 0.8991], ["H", "2i", 0.4849, 0.9571, 0.7611], ["O", "2i", 0.0658, 0.2385, 0.224], ["O", "2i", 0.3583, 0.3975, 0.4306], ["O", "2i", 0.4746, 0.2984, 0.6461]]}}, "values": {"formation_energy_eV_per_atom": -0.133, "energy_above_hull_meV_per_atom": 215, "cohesive_energy_eV_per_atom": 5.28, "band_gap_eV": 1.17, "gap_is_direct": false, "least_direct_gap_eV": 1.23, "density_g_per_cm3": 1.5, "volume_Å3_per_atom": 8.82, "magnetic_order": "none", "covalent_groups_of_non_metals_per_formula_unit": {"C18H14O3": 1}, "dimensions_of_bonding": 0, "is_polar": false, "nearest_neighbours_Å": {"C–H": 1.08, "C–O": 1.22, "C–C": 1.34}, "neighbours": {"C1, C8, C11, C12 and C13": "3 C at 1.34 to 1.50 Å", "C2 and C6": "3 C at 1.41 to 1.50 Å", "C3": "1 H at 1.08 Å, 1 C at 1.36 Å and 1 O at 1.38 Å (C–C–O 112°)", "C4, C15 and C16": "1 O at 1.22 to 1.35 Å and 2 C at 1.38 to 1.57 Å", "C5, C10 and C14": "1 H at 1.08 to 1.09 Å and 2 C at 1.34 to 1.49 Å (C–C–C 120 to 121°)", "C7 and C9": "2 H at 1.08 to 1.10 Å (106° apart) and 2 C at 1.49 to 1.52 Å (C–C–C 112 to 113°)", "C17 and C18": "3 H at 1.09 Å and 1 C at 1.49 to 1.50 Å", "H1, H2, H3, H4, H5, H6, H7, H8, H9, H10, H11, H12, H13 and H14": "1 C at 1.08 to 1.10 Å", "O1": "2 C at 1.35 and 1.38 Å (107° apart)", "O2 and O3": "1 C at 1.22 Å"}, "lowest_mixture_of_other_formulas": [{"formula": "C", "share_of_atoms": 0.457}, {"formula": "CH4", "space_group": "I-43m", "share_of_atoms": 0.286, "formation_energy_eV_per_atom": -0.258, "structure_is_from": "the Materials Project"}, {"formula": "H2O", "space_group": "R-3", "share_of_atoms": 0.257, "formation_energy_eV_per_atom": -1.067, "structure_is_from": "the Materials Project"}], "energy_above_that_mixture_meV_per_atom": 215}, "measured": ["Measured at an unlisted temperature: a = 7.922 Å, b = 8.012 Å, c = 11.757 Å, α = 83.98°, β = 86.25° and γ = 64.42° (Qin et al., Acta Crystallographica E, 2005; COD 2205629). The relaxed volume is 7.7% smaller. In the measured cell, the relaxed fractional coordinates put every atom but H within 0.12 Å of its measured place, and every H within 0.32 Å. A measured place of H is often rough, above all where it was found with X-rays, which hardly see H and put it too near the atom that it is bonded to."], "notes_on_the_results": {"notes": ["DFT reaches this structure both by itself and after a learned potential has taken the relaxation's first steps. No distortion of lower symmetry was looked for, except any that an order of spins or orbitals brings, so the crystal may be unstable against one.", "Its volume ends 8% smaller than in the measured structure from which it began. The calculation leaves out thermal and zero-point expansion.", "The strongest bonds, judged by their lengths, form separate C₁₈H₁₄O₃ groups, and the shortest contact between those is H–H at 2.20 Å. Between atoms other than H it is C–O at 3.06 Å.", "No moments survive from a start with parallel spins.", "The band gap is indirect, from the zone-boundary point k = (0.5, 0, 0) to the zone-boundary point k = (0, 0.5, 0.5). The least direct gap lies at a point near k = (−0.06, 0.38, 0.24). Here k is in the reciprocal axes of the conventional cell.", "In our tests on crystals of molecules, so narrow a gap in r²SCAN+rVV10 was typically 25 to 40% narrower than HSE06's, which may itself be too narrow."]}, "run_times": {"relaxation_and_ground_state": ["The learned potential PET-MAD, first guess at the structure, which DFT may not use (70 atoms): 91 s on 4 vCPUs (AMD EPYC).", "r²SCAN+rVV10 single point, 2 runs (70 atoms, 18 k-points, spin-polarised): 14 to 15 s each on 16 vCPUs (AMD EPYC).", "r²SCAN+rVV10 relaxation, 4 runs (70 atoms): from 11 s (18 k-points, 2 steps) to 44 s (18 k-points, 15 steps) on 16 vCPUs, summing to 1.9 min.", "r²SCAN+rVV10 single point with band energies, 4 runs (70 atoms, 18 k-points): from 13 s (bands at 15 k-points) to 23 s (bands at 96 k-points) on 16 vCPUs (AMD EPYC), summing to 64 s.", "Together these used 60 vCPU-minutes."]}}